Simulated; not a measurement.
{"material": "GaN with Cr on 25% of the cation sites, stress-free", "series": ["GaN with 12 X on cation sites, in a cell of 48 formula units, stress-free: the element X changes", "GaN with n Cr on cation sites, in a cell of 48 formula units, stress-free: the number n changes"], "method": "Plane-wave PAW DFT in our DFT code, with static nuclei, in a neutral periodic cell of 48 formula units, Ga36Cr12N48. Structures were searched with the learned potential PET-MAD, which also proposed the steps, and relaxed on r²SCAN+rVV10's forces at the k-point (¼, ¼, ¼). Values in r²SCAN, PBEsol and LDA are each relaxed again in that functional, on its own lattice, and HSE06's are single points on the r²SCAN+rVV10 structures. Energies, gaps and charges are taken on four k-points that include Γ, after a search for lower electronic states, which also tries spin in the main method, and in the others if the gap is narrow. A gap is between the last filled and the first empty level there, a defect's included. The smooth cutoff is centred at 570 eV, or 510 eV in HSE06. The cell's size and c/a are free, and it keeps its hexagonal or cubic shape. The cations are in one fixed quasi-random arrangement. The moments of Cr start high and parallel, and there is no Hubbard U. The search for lower states seldom changes that order, though opposed moments can lie lower, and by unlike amounts in different structures. Coordinations are Hoppe's effective ones, with their weighted bond lengths. The layered structure is the wurtzite's own cell, relaxed with each column's mean buckling held at zero, so it needn't be a minimum. Rock salt and zinc blende have a quasi-random arrangement of their own. Two cells' levels are lined up by the mean electrostatic potential at their N atoms. There is no vibrational, surface or interface energy.", "known_errors": ["The checks against measurements give mean differences, for r²SCAN+rVV10 unless another method is named. Our marks were set beforehand. A value's is in brackets, and changes between compositions or stresses have to be within 50% of their size, with 80% going the right way.", "The lattice constant a, against AlScN and GaScN films: 0.8% off on 13 values (mark 1%); the changes are 31% off; 9 of 9 go the right way. This met our marks.", "The ratio c/a, against AlScN, AlBN, GaScN and ZnMgO films: 0.9% off on 20 values (mark 1.5%); the changes are 33% off; 12 of 12 go the right way. This met our marks.", "The HSE06 gap, against AlScN, AlBN, AlYN and ZnMgO films: 12% off on 13 values (mark 10%); the changes are 39% off; 7 of 8 go the right way. This missed our marks.", "The dopant's share past which rock salt is lower than wurtzite, against where it first appears in films: 33% off on 4 values (mark 25%). This missed our marks. It's 49% against 35 to 40% in AlScN, 37% against 58% in ZnMgO, and 19% against 30% in AlCrN.", "Other dopants weren't checked, nor the effects of vacancies or strain.", "VASP's r²SCAN+rVV10 differs by 1% on 7 energies (of 339 meV per formula unit on average).", "In undoped crystals, on 33 energies (of 350 meV per formula unit on average), the differences from the RPA are 3% for r²SCAN+rVV10, 5% for r²SCAN, 9% for PBEsol, 6% for LDA and 4% for HSE06.", "A doped cell's stress-free phases are searched twice, the second time harder. So a lower form may remain.", "Another quasi-random arrangement of the dopants changed 36 energies between phases by 5% on average, and 27 meV per formula unit at most."], "doubts": ["Some of these results are doubtful; see the notes after them."], "energy_over_the_wurtzite_phase_meV_per_formula_unit": {"layered hexagonal (held flat)": {"r²SCAN+rVV10": 270.7, "r²SCAN": 281.3, "PBEsol": 286.4, "LDA": 301.3, "HSE06": 245.8, "methods_agree_on_the_sign": "yes"}, "rock salt": {"r²SCAN+rVV10": 352.5, "r²SCAN": 409.7, "PBEsol": 420.4, "LDA": 440.0, "HSE06": 358.3, "methods_agree_on_the_sign": "yes"}, "zinc blende": {"r²SCAN+rVV10": -5.9, "r²SCAN": -4.8, "PBEsol": -16.5, "LDA": -26.9, "HSE06": 3.1, "methods_agree_on_the_sign": "no"}}, "lowest_of_these": {"r²SCAN+rVV10": "zinc blende", "r²SCAN": "zinc blende", "PBEsol": "zinc blende", "LDA": "zinc blende", "HSE06": "wurtzite"}, "changes": {"from": "GaN, stress-free", "the layered hexagonal (held flat) phase's energy over the wurtzite phase's, in meV per formula unit": {"r²SCAN+rVV10": -219.5, "r²SCAN": -214.1, "PBEsol": -181.7, "LDA": -185.7, "HSE06": -243.9, "methods_agree_on_the_sign": "yes"}, "the rock salt phase's energy over the wurtzite phase's, in meV per formula unit": {"r²SCAN+rVV10": -538.8, "r²SCAN": -537.4, "PBEsol": -440.1, "LDA": -440.6, "HSE06": -596.8, "methods_agree_on_the_sign": "yes"}, "the zinc blende phase's energy over the wurtzite phase's, in meV per formula unit": {"r²SCAN+rVV10": -19.6, "r²SCAN": -18.8, "PBEsol": -28.1, "LDA": -37.7, "HSE06": -15.8, "methods_agree_on_the_sign": "yes"}, "the wurtzite phase's gap, in eV": {"r²SCAN+rVV10": -2.37, "r²SCAN": -2.36, "PBEsol": -1.89, "LDA": -2.13, "HSE06": -2.26, "methods_agree_on_the_sign": "yes"}, "the wurtzite phase's last filled and first empty levels, in eV": {"HSE06": [1.93, -0.34]}}, "phases": {"wurtzite": {"search": "PET-MAD relaxed 51 starts, of which 51 kept this phase, and r²SCAN+rVV10 refined 2.", "r²SCAN+rVV10": {"a_A": 3.192, "c_A": 5.157, "c_over_a": 1.616, "mean_u": 0.3782, "least_and_most_buckling_of_a_column_A": [0.6, 0.67], "volume_per_cation_site_A3": 22.75, "by_element": {"Ga": {"coordination": 4.0, "bond_A": 1.945, "bader_charge_e": 1.66}, "Cr": {"coordination": 4.0, "bond_A": 1.954, "bader_charge_e": 1.55}, "N": {"coordination": 4.0, "bond_A": 1.947, "bader_charge_e": -1.63}}, "moment_muB": 36.0}, "r²SCAN": {"a_A": 3.199, "c_A": 5.167}, "PBEsol": {"a_A": 3.185, "c_A": 5.171}, "LDA": {"a_A": 3.152, "c_A": 5.122}, "gap_eV": {"r²SCAN+rVV10": 0.0, "r²SCAN": 0.0, "PBEsol": 0.0, "LDA": 0.0, "HSE06": 1.0}}, "layered hexagonal (held flat)": {"r²SCAN+rVV10": {"a_A": 3.365, "c_A": 4.448, "c_over_a": 1.322, "mean_u": 0.5, "least_and_most_buckling_of_a_column_A": [0.0, 0.0], "volume_per_cation_site_A3": 21.81, "by_element": {"Ga": {"coordination": 4.1, "bond_A": 1.977, "bader_charge_e": 1.71}, "Cr": {"coordination": 4.7, "bond_A": 2.023, "bader_charge_e": 1.59}, "N": {"coordination": 4.2, "bond_A": 1.99, "bader_charge_e": -1.68}}, "moment_muB": 36.0}, "r²SCAN": {"a_A": 3.369, "c_A": 4.471}, "PBEsol": {"a_A": 3.362, "c_A": 4.459}, "LDA": {"a_A": 3.331, "c_A": 4.415}, "gap_eV": {"r²SCAN+rVV10": 0.19, "r²SCAN": 0.18, "PBEsol": 0.0, "LDA": 0.0, "HSE06": 1.54}, "last_filled_and_first_empty_levels'_shifts_from_the_wurtzite_phase_eV": {"HSE06": [-0.77, -0.23]}}, "rock salt": {"search": "PET-MAD relaxed 51 starts, of which 51 kept this phase, and r²SCAN+rVV10 refined 2.", "r²SCAN+rVV10": {"a_A": 4.202, "volume_per_cation_site_A3": 18.55, "by_element": {"Ga": {"coordination": 6.0, "bond_A": 2.102, "bader_charge_e": 1.76}, "Cr": {"coordination": 6.0, "bond_A": 2.098, "bader_charge_e": 1.63}, "N": {"coordination": 6.0, "bond_A": 2.101, "bader_charge_e": -1.73}}, "moment_muB": 36.0}, "r²SCAN": {"a_A": 4.211}, "PBEsol": {"a_A": 4.204}, "LDA": {"a_A": 4.167}, "gap_eV": {"r²SCAN+rVV10": 1.24, "r²SCAN": 1.23, "PBEsol": 0.13, "LDA": 0.03, "HSE06": 2.41}, "last_filled_and_first_empty_levels'_shifts_from_the_wurtzite_phase_eV": {"HSE06": [-1.63, -0.22]}}, "zinc blende": {"search": "PET-MAD relaxed 51 starts, of which 51 kept this phase, and r²SCAN+rVV10 refined 2.", "r²SCAN+rVV10": {"a_A": 4.494, "volume_per_cation_site_A3": 22.68, "by_element": {"Ga": {"coordination": 4.0, "bond_A": 1.945, "bader_charge_e": 1.64}, "Cr": {"coordination": 4.0, "bond_A": 1.949, "bader_charge_e": 1.54}, "N": {"coordination": 4.0, "bond_A": 1.946, "bader_charge_e": -1.62}}, "moment_muB": 36.0}, "r²SCAN": {"a_A": 4.503}, "PBEsol": {"a_A": 4.488}, "LDA": {"a_A": 4.441}, "gap_eV": {"r²SCAN+rVV10": 0.15, "r²SCAN": 0.15, "PBEsol": 0.0, "LDA": 0.0, "HSE06": 0.93}, "last_filled_and_first_empty_levels'_shifts_from_the_wurtzite_phase_eV": {"HSE06": [0.09, 0.03]}}}, "r²SCAN+rVV10_structure_of_the_wurtzite_phase": {"cell_A": [[9.575, 0.0, 0.0], [0.0, 11.056, 0.0], [0.0, 0.0, 10.313]], "fractional_positions": {"Ga": "0.0006 0.0010 0.0018; 0.1607 0.2527 0.0028; 0.0009 0.1657 0.2526; 0.1639 0.4165 0.2533; 0.0006 0.0001 0.5005; 0.1651 0.2538 0.5006; 0.0010 0.1663 0.7498; 0.1604 0.4139 0.7508; 0.9997 0.5024 0.0007; 0.9992 0.6673 0.2512; 0.1684 0.9179 0.2502; 0.9992 0.5014 0.4998; 0.1657 0.7506 0.4999; 0.0005 0.6672 0.7506; 0.1664 0.9158 0.7482; 0.3322 0.1688 0.2489; 0.4968 0.4136 0.2521; 0.5006 0.2502 0.5002; 0.3329 0.4958 0.0022; 0.5039 0.7484 0.9998; 0.4994 0.9213 0.2506; 0.4999 0.7484 0.4993; 0.5012 0.9144 0.7457; 0.8358 0.2497 0.0027; 0.6663 0.1669 0.2496; 0.6677 0.9992 0.5003; 0.8333 0.2495 0.4988; 0.6700 0.1659 0.7488; 0.8316 0.4163 0.7503; 0.6665 0.4977 0.9983; 0.8364 0.7503 0.0019; 0.8340 0.9169 0.2493; 0.6669 0.4999 0.5007; 0.8326 0.7501 0.4994; 0.6675 0.6650 0.7503; 0.8345 0.9157 0.7506", "Cr": "0.1750 0.7547 0.0019; 0.3382 0.0031 0.9934; 0.4977 0.2432 0.9959; 0.3344 0.0045 0.4992; 0.3367 0.1675 0.7559; 0.4926 0.4158 0.7500; 0.3387 0.6677 0.2475; 0.3372 0.5036 0.5040; 0.3333 0.6581 0.7501; 0.6631 0.0010 0.9957; 0.8286 0.4184 0.2469; 0.6623 0.6659 0.2471", "N": "0.0009 0.0003 0.1898; 0.1641 0.2508 0.1899; 0.9999 0.1662 0.4402; 0.1630 0.4190 0.4395; 0.9997 0.9999 0.6897; 0.1646 0.2503 0.6882; 0.9991 0.1665 0.9389; 0.1641 0.4179 0.9395; 0.9965 0.5006 0.1903; 0.1656 0.7503 0.1871; 0.9989 0.6675 0.4393; 0.1674 0.9166 0.4394; 0.9973 0.5005 0.6894; 0.1655 0.7504 0.6882; 0.0041 0.6685 0.9408; 0.1667 0.9176 0.9388; 0.3328 0.0020 0.1895; 0.5008 0.2491 0.1881; 0.3311 0.1744 0.4376; 0.5031 0.4152 0.4396; 0.3337 0.9985 0.6871; 0.5054 0.2480 0.6890; 0.3238 0.1699 0.9405; 0.5007 0.4141 0.9426; 0.3312 0.4964 0.1907; 0.5037 0.7558 0.1890; 0.3312 0.6682 0.4343; 0.5011 0.9146 0.4403; 0.3284 0.4972 0.6863; 0.5013 0.7478 0.6887; 0.3353 0.6651 0.9424; 0.5065 0.9131 0.9369; 0.6678 0.0010 0.1847; 0.8352 0.2492 0.1914; 0.6669 0.1651 0.4385; 0.8329 0.4163 0.4343; 0.6685 0.9990 0.6893; 0.8346 0.2501 0.6884; 0.6724 0.1642 0.9405; 0.8341 0.4157 0.9405; 0.6663 0.4994 0.1918; 0.8347 0.7509 0.1901; 0.6666 0.6657 0.4366; 0.8338 0.9169 0.4385; 0.6682 0.5000 0.6892; 0.8335 0.7500 0.6893; 0.6704 0.6647 0.9407; 0.8331 0.9172 0.9409"}}, "notes_on_the_results": {"doubts": ["In r²SCAN+rVV10 the wurtzite phase has almost no gap, for which these k-points are few.", "In the layered phase our DFT code warned of lower_energy_magnetic_state.", "The cell's net moment differs between the layered phase and the wurtzite phase, at 36 against 34 μB in LDA, so the energy between them includes a change of spins.", "In the rock salt phase our DFT code warned of lower_energy_magnetic_state.", "The cell's net moment differs between the rock salt phase and the wurtzite phase, at 36 against 34 μB in LDA, so the energy between them includes a change of spins.", "The cell's net moment differs between the zinc blende phase and the wurtzite phase, at 33 against 36 μB in PBEsol and 29 against 34 μB in LDA, so the energy between them includes a change of spins."]}, "run_times": ["one phase's search with PET-MAD, and its r²SCAN+rVV10 relaxations in our DFT code, 6 runs (96 atoms): 199 to 1,496 s each on 8 vCPUs (AMD EPYC, AMD EPYC 9755).", "one route's r²SCAN+rVV10 relaxations and elastic bands in our DFT code, with starts and steps from PET-MAD (96 atoms): 6,298 s on 8 vCPUs (Intel Xeon).", "r²SCAN+rVV10 single points in our DFT code, with a search for lower electronic states and Bader charges (96 atoms): 2,733 s on 8 vCPUs (AMD EPYC 9755).", "the phases, bands and saddle relaxed again in r²SCAN, in our DFT code, with steps from PET-MAD (96 atoms): 1,857 s on 8 vCPUs (AMD EPYC 9755).", "r²SCAN single points in our DFT code, with a search for lower electronic states (96 atoms): 3,701 s on 8 vCPUs (AMD EPYC 9755).", "the phases, bands and saddle relaxed again in PBEsol, in our DFT code, with steps from PET-MAD (96 atoms): 4,056 s on 8 vCPUs (AMD EPYC 9755).", "PBEsol single points in our DFT code, with a search for lower electronic states (96 atoms): 1,323 s on 8 vCPUs (AMD EPYC 9755).", "the phases, bands and saddle relaxed again in LDA, in our DFT code, with steps from PET-MAD (96 atoms): 6,479 s on 8 vCPUs (AMD EPYC 9755).", "LDA single points in our DFT code, with a search for lower electronic states (96 atoms): 2,174 s on 8 vCPUs (AMD EPYC 9755).", "HSE06 single points in our DFT code, with a search for lower electronic states (96 atoms): 238 s on one H100."]}